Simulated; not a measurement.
{"formula": "CaYAsSe", "space_group": "R3m", "property": "Raman spectrum", "method": {"name": "harmonic modes at Γ, from force constants by displacements in r²SCAN+rVV10, and Born charges and Raman tensors by perturbation theory in r²SCAN, with Placzek's formula for a powder's areas at 532 nm and 300 K, off resonance", "program": "The DFT code, with our own scripts for the modes, their symmetries and their areas", "known_error": "In our tests on 40 insulators, half of 110 measured Raman lines were met within 1.4%, and nine in ten within 7%; the line of largest area was the one that is measured strongest in 8 of 10 crystals (whose spectra we took from memory), and no efficiency was set against a measured one."}, "notes": ["Strongest means of largest area. Widths aren't calculated, and a narrow line may stand taller.", "Only a few kinds of bond are examined in naming a mode's motion, so it may also stretch others.", "Stability away from Γ wasn't calculated."], "caution": "Some of these results are doubtful; see the notes after them.", "values": {"lines_allowed_by_symmetry": 6, "strongest_line_cm-1": 237, "strongest_line_percent_of_area": 64, "strongest_line_efficiency_1e-9_per_cm_per_sr": 2600, "total_efficiency_1e-9_per_cm_per_sr": 4000, "lines": [{"frequency_cm-1": 125, "symmetry": "E", "area_percent_of_strongest": 3, "kinetic_energy_and_motion": "Se 56%, Y 34%"}, {"frequency_cm-1": 148, "symmetry": "E", "area_percent_of_strongest": 4, "kinetic_energy_and_motion": "Ca 38%, Y 26%, As 23%; stretches Y–As"}, {"frequency_cm-1": 165, "symmetry": "A1", "area_percent_of_strongest": 7, "kinetic_energy_and_motion": "Se 71%, Y 16%"}, {"frequency_cm-1": 187, "symmetry": "E", "area_percent_of_strongest": 9, "kinetic_energy_and_motion": "Ca 45%, As 44%; stretches Ca–As"}, {"frequency_cm-1": 195, "symmetry": "A1", "area_percent_of_strongest": 33, "kinetic_energy_and_motion": "As 69%, Y 19%; stretches Y–As and Ca–As"}, {"frequency_cm-1": 237, "symmetry": "A1", "area_percent_of_strongest": 100, "kinetic_energy_and_motion": "Ca 67%, Y 33%"}], "optical_modes_by_where_symmetry_allows_them": {"Raman and infrared": "3A1 + 3E"}, "mean_electronic_permittivity": 8.28}, "structure": {"cell": {"a": 4.145, "c": 20.466}, "sites": [["Ca", "3a", 0, 0, 0], ["Y", "3a", 0, 0, 0.4921], ["As", "3a", 0, 0, 0.7506], ["Se", "3a", 0, 0, 0.2446]], "relaxed_in": "r²SCAN+rVV10", "starting_structure": "a calculated one from the Alexandria database"}, "ground_state": {"method": "r²SCAN+rVV10", "program": "dft", "energy_above_hull_meV_per_atom": 79, "magnetic_order": "none"}, "notes_on_the_results": {"notes": ["In the vibration at 237 cm⁻¹, with the largest move of an atom taken as 0.1 Å, the first-order changes of length include +0.03 Å for Y–As (2.84 Å long), +0.06 Å for Ca–As (2.95 Å long), −0.03 Å for Y–Se (2.97 Å long) and −0.06 Å for Ca–Se (3.00 Å long).", "With a least direct gap of only 1.56 eV in r²SCAN+rVV10, the Raman strengths are rough, and in our test a gap of 1.2 eV gave ZnO the wrong strongest line. They grow fast as a gap narrows, so any error in the gap shows in them, and a laser of 2.33 eV that is near the real gap, or above it, gives other strengths, by resonance.", "Polar modes are given at their transverse frequencies, with only the Raman area that is scattered within about 15 cm⁻¹ of those. Their longitudinal and oblique waves scatter at other frequencies, up to 265 cm⁻¹, and are left out of the lines, the total and the shares.", "The remaining notes are on the crystal's structure and ground state.", "At its size, the gap in r²SCAN+rVV10 is typically 20 to 40% too narrow, by our tests, and can be under half the real one."]}, "run_times": {"this_property": ["r²SCAN+rVV10 finite-difference Γ-point phonons with their ground state (4 atoms, 196 k-points): 19 s on 16 vCPUs (Intel Xeon).", "r²SCAN DFPT permittivity and Born charges with their ground state (4 atoms, 196 k-points, further k-points of its own for the field's response): 60 s on 4 vCPUs (Intel Xeon).", "r²SCAN DFPT Raman tensors and χ⁽²⁾ with their ground state (4 atoms, 6×6×6 k-mesh, 10×10×10 k-mesh for the density and further k-points of its own for the field's response): 2.0 min on 16 vCPUs (Intel Xeon).", "Together these used 41 vCPU-minutes."]}}